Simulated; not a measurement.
{"formula": "Zn3InGaO6", "space_group": "R3m", "property": "point defect", "of": {"defect": "Ga on In's site"}, "method": {"name": "HSE06 supercell at one k-point, with the atoms held where r²SCAN left them after a search in PBEsol, and corrected for its size", "program": "VASP 6.6.1, with our DFT code for the band gap and the permittivities, and pydefect 0.10.1 for the correction"}, "notes": ["Charges from +2 to −2 were calculated, in a supercell of 99 atoms whose images lie 9.9 Å apart. There, at one mean-value k-point, away from Γ, VASP relaxed 16 defect structures with PBEsol, and then, with r²SCAN, the best at each charge that the defect held. A relaxation stops, often at its first step in the second functional, once it is predicted to gain under 4 meV more in the first or 8 meV in the second, and that gain is counted. One that runs out of steps may have up to 50 meV left. The size correction (after Kumagai and Oba) uses a static permittivity of 9.6 to 11.5 by axis.", "VASP then ran HSE06 on one of the defect's structures and on the perfect cell, with the atoms held. Those are the states that were stable in r²SCAN or might become so, and the hybrid hasn't tested any other charge. The valence-band top is the perfect cell's highest level, moved by r²SCAN's step from its k-point to the true top, and the gap of 2.8 eV is HSE06's by our DFT code.", "An electron that might trap itself beside it wasn't sought. Only the nearest neighbours are listed, so longer bonds may be left out.", "The remaining notes are on the crystal's structure and ground state.", "The gap of an oxide of Zn, Cd, In or tetravalent Sn in r²SCAN is often half the real one."], "caution": "Some of these results are doubtful; see the notes after them.", "values": {"host_band_gap_eV": 2.8, "stable_charges": [0], "transition_levels": []}, "structure": {"cell": {"a": 3.288, "c": 41.393}, "sites": [["Zn", "3a", 0, 0, 0], ["Zn", "3a", 0, 0, 0.1243], ["Zn", "3a", 0, 0, 0.5197], ["In", "3a", 0, 0, 0.2599], ["Ga", "3a", 0, 0, 0.3955], ["O", "3a", 0, 0, 0.0624], ["O", "3a", 0, 0, 0.1719], ["O", "3a", 0, 0, 0.3481], ["O", "3a", 0, 0, 0.4431], ["O", "3a", 0, 0, 0.5671], ["O", "3a", 0, 0, 0.9528]], "relaxed_in": "r²SCAN", "starting_structure": "a calculated one from the Materials Project"}, "ground_state": {"method": "r²SCAN", "program": "our DFT code", "energy_above_hull_meV_per_atom": 14, "magnetic_order": "none"}, "notes_on_the_results": {"notes": ["The defect is neutral at every Fermi level, with no level found in the gap. No positive state was found to be stable in the gap. No negative state was found to be stable in the gap.", "Counting from the valence-band top, the study from r²SCAN's energies, in the same gap, has no level in the gap.", "At a charge of 0, it has 6 O at 2.05 Å, where In had 6 O at 2.19 Å.", "HSE06 often makes so wide a gap too narrow, by a few tenths of an eV or, in the widest, by over 2 eV, so levels may lie further from one edge or both than is given, and one just inside the true gap may be missed."], "on_the_method": {"known_error": "This sort of defect wasn't checked systematically, but donors' levels deeper than 0.1 eV were 0.3 eV from measured ones on average, and anion vacancies' 0.5 eV."}}, "run_times": {"this_property": ["Our DFT code, r²SCAN single point (11 atoms, 100 k-points): 7 s on 4 vCPUs (Intel Xeon Platinum 8488C).", "Our DFT code, HSE06 single point with band energies (11 atoms, 100 k-points, bands at 1 k-point): 48 s on 16 vCPUs (AMD EPYC).", "Our DFT code, r²SCAN single point with band energies (11 atoms, 169 k-points, bands at 4 k-points): 10 s on 4 vCPUs (AMD EPYC).", "Our DFT code, r²SCAN DFPT Γ-point phonons, permittivity and Born charges with their ground state (11 atoms, 128 k-points, further k-points of its own for the field's response): 62 s on 16 vCPUs (AMD EPYC).", "pydefect, finite-size charge corrections, 17 runs: 2 to 5 s each on 4 vCPUs, summing to 41 s.", "Its runs, timed or not, include those on the perfect crystal, and the semilocal search for the defect's structures."]}}